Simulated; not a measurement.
{"title": "A matched pair for the selective deposition of Ru: Ru(C₆H₆)(chd), with no inhibitor, on Ru(0001) and on TiO₂", "precursor": "Ru(C₆H₆)(chd) [(benzene)(1,3-cyclohexadiene)ruthenium]", "co-reactant": "H₂ [hydrogen]", "series": ["Selective deposition: each precursor, with no inhibitor, on two surfaces. The first is bare Ru(0001), and the second is amorphous TiO₂ with 4.1 OH per nm²", "Selective deposition: Ru(C₆H₆)(chd) [(benzene)(1,3-cyclohexadiene)ruthenium], with no inhibitor, on two surfaces. The first is bare Ru(0001), and the second is each member in turn"], "method": "Plane-wave PAW DFT, on periodic slabs. Learned potentials quenched any glass and proposed the poses and paths, and r²SCAN+rVV10 refined the lowest, so it gives the structures, bond lengths and charges. The other functionals' energies are single points on those structures, with hybrids only where the slab has a gap. A lower pose or path may exist, and only a few sorts of first reaction were searched.", "known_errors": "Such calculations failed our test of whether they predict a measured selectivity. A kinetic rule, which we fixed beforehand, turned their energies into a call of growth on one surface, on the other, or with no selectivity. It was right for 22 of 50 published cases (44%), where always saying “no selectivity” is right for 25. Of the 25 selective cases it got 6 and had 3 backwards, and it called 9 of the other 25 selective. Where all the functionals agreed it was right for 19 of 38. On 24 further cases it got 11, as does that same guess. This tests the slabs, the energies and that rule together, and says nothing of any one energy's accuracy. The simpler comparisons of rates that are given here weren't tested themselves, and neither they nor the methods' agreement should be read as a forecast of whether or where a film grows. Each surface is one small, ideal patch, which is taken to stay as it is. A rate is that of the most reactive site that was found, however scarce, so a face with few such sites can seem as reactive as one with many. Steps, grain boundaries, dirt, later reactions, the precursor's decomposition in the gas and the growth of nuclei are left out, so a ratio of first steps' rates isn't a film's selectivity. This method's transition states missed our check against measurements: r²SCAN+rVV10 put 18 of 19, mostly of small molecules on silicon and metals, lower against the gas than experiments do, and was off by 0.38 eV on average (76% of their mean size, or 3.7 decades in a rate at 250 °C), and rev-vdW-DF2 by 0.30 eV (59%). A second check judged r²SCAN+rVV10's mean errors by pass marks that we fixed beforehand. Its measurements are mostly of small molecules, and its desorptions mostly of weakly bound ones, near 200 K. The 55 free-energy barriers to desorption from metals were 22% off, mostly too high, which passes, but is no better than guessing one value for all (rev-vdW-DF2 was 30% off, mostly too low, and misses). Without Au and Ag r²SCAN+rVV10's error is 32%, which would miss. The 31 on bare oxides and graphite were 18% off, which passes (rev-vdW-DF2 was 29% off, and misses). The 20 prefactors of desorption were 1.5 decades off, mostly too high, which only just passes, but is no better than guessing one value for all. The 16 free-energy barriers to a first reaction on metals were 26% off, mostly too low, which misses (rev-vdW-DF2 was 26% off, mostly too low, and misses). The 14 free-energy barriers to a layer's decomposition on metals were 51% off, mostly too high, which misses, and is no better than guessing one value for all (rev-vdW-DF2 was 50% off, and misses). The worst was four times too high, in a perfect layer that left its fragments no free site, and 3 more layers gave no value. The 10 chances that a precursor reacts at a collision were 4.2 decades off, too high in 8, which misses, and is no better than guessing one value for all (rev-vdW-DF2 was 4.0 decades off, too high in 8, and misses). About half of those references are our estimates from the dose that saturates a face, whereas the calculation is for its best site. The 12 chances that H₂ or CH₄ reacts at a collision with a metal were 1.6 decades off, too high in 12, which passes (rev-vdW-DF2 was 1.0 decades off, too high in 10, and passes). The 43 full layers' densities were 27% off, which misses. On metals the outcome was right for 42 of 43 molecules that react on heating, and 18 of 27 that leave whole, which misses. Another 5 of its slowest cases hadn't ended. No rate was checked for a precursor of Mo, Ru or Hf, on a native oxide, or for any precursor on a layer.", "definitions": "Energies are electronic ones, in eV, with no zero-point term. A binding energy, a top and a reaction energy count from the surface and the molecule apart, and are negative where they lie lower. A reaction's top is its highest saddle, or what stands in for one, and its products may lie higher still. Its barrier is that top above the whole molecule's bound state, as it's given. No barrier was searched between that state and the gas or a path's start, so the desorption barrier is taken as the binding's size. A reaction's values are those of the site where its path was followed, and its product may lie lower at another. A table of the fastest reaction's rates takes each method's own fastest at each temperature. A star marks what is bound to the surface, and ·H a molecule or ligand that has taken up a hydrogen.", "rates": {"about": "Rates are by transition-state theory, from each named method's energies on r²SCAN+rVV10's structures, with a value for each temperature. The spread is the range of the methods' logarithms. rev-vdW-DF2 and optB88-vdW are close kin, so their agreement shows little. Gases are ideal, with their translation, rigid rotation, symmetry number and spin. Calculated vibrations are r²SCAN+rVV10's harmonic ones, of the whole molecule and of the surface's light atoms that it engages. A small imaginary one counts as real, and any under 50 cm⁻¹ is raised to that. Estimated vibrations come from a rule of ours, which turns a gas's rigid motions into soft vibrations and is fitted to calculated ones, so their prefactors are only typical ones. On 919 calculated states, most of them outside that fit, it misses the free energy's thermal part by 12% on average (about 13-fold in a rate at 280 °C), and by far more with bulky ligands, so it's shifted to match a like calculated state where there is one. Where H₂ meets a precursor's fragment, the estimate for a top or an added product is instead the median of the like calculated ones, which misses those by 7% on average. Every site is taken to cover 0.2 nm², to match the calculated one, to ignore its neighbours and to trap each molecule that strikes it while it's empty. Desorption follows from that by detailed balance. “At once” marks a constant over kT/h, about 10¹³ s⁻¹, where this theory fails and no spread is given. A reaction's rate is how fast an unreacted site is converted for good, if that were its only reaction. A product can fall back until its by-product leaves, or until a further step uses it up, which is assumed to take a second. Only the time that a site spends unreacted is counted, so a rate can exceed that step's. An H atom that splits off an arriving molecule on a metal is assumed not to return. The rate includes the wait for a molecule, so it can't exceed the collisions, and methods that all reach that limit may still differ on the barrier. Tunnelling, other conformers and a weakly bound molecule's free gliding are left out, so the spread isn't the whole error. These are single steps on an ideal face, and not rates of growth.", "celsius": [150, 250, 350], "pressures_Pa": {"precursor": 10, "co-reactant": 100}}, "surfaces": {"Ru(0001)": {"is": "bare Ru(0001)", "work_function_eV": {"r²SCAN+rVV10": 5.15}}, "TiO₂": {"is": "amorphous TiO₂ with 4.1 OH per nm²", "note": "This is one patch of 1.5 nm² of one glass, whose sites differ from each other and from other patches'. It has a hollow about 5 Å deep. In r²SCAN+rVV10 its three water molecules gain 1.35, 1.05 and 0.44 eV in turn, so the last is too weakly bound to stay even in moist air, and the second would probably desorb in a hot, dry reactor.", "slab's_band_edges_from_the_vacuum_eV": {"r²SCAN+rVV10": {"highest_filled": -7.81, "lowest_empty": -4.6}, "HSE06-D3(BJ)": {"highest_filled": -8.55, "lowest_empty": -4.15}}}}, "precursor_on_the_clean_surfaces": {"Ru(0001)": {"cell": "1.01 nm², 64 atoms before the gas, 3×3 k-points and 510 eV", "doubts": ["Some of these results are doubtful; see the notes after them."], "whole_molecule": {"shortest_distances_Å": {"its Ru to the face's Ru": 2.24, "its C to the face's Ru": 2.18}, "its_most_stretched_bond": "Ru–C, by 113%", "bader_charge_of_the_bound_molecule_e": -0.78, "binding_energy_eV": {"r²SCAN+rVV10": -4.02, "rev-vdW-DF2": -3.43, "optB88-vdW": -3.23, "spread": "0.79 eV (20%)"}, "vibrations": "calculated", "desorption": {"log10_prefactor_per_second_at_250_C": 19.8, "log10_rate_constant_per_second": {"r²SCAN+rVV10": [-29.0, -19.7, -13.3], "rev-vdW-DF2": [-21.9, -13.9, -8.5], "optB88-vdW": [-19.6, -12.0, -6.9], "spread": [9.4, 7.7, 6.4]}}}, "fastest_reaction_by_r²SCAN+rVV10_at_250_C": {"equation": "Ru(C₆H₆)(chd) → C₁₂H₁₃Ru* + H*, by C–H scission", "doubts": ["Its top is the highest structure on the lowest way through all that DFT's search calculated, and may be no true saddle.", "Some of these results are doubtful; see the notes after them."], "sort": "scission of one of its C–H bonds", "lengths_at_its_top_Å": {"C–H, parting": 1.62}, "bader_charge_of_the_gas's_atoms_at_its_end_e": -1.18, "barrier_eV": {"r²SCAN+rVV10": 0.5, "rev-vdW-DF2": 0.48, "optB88-vdW": 0.54, "spread": "0.06 eV (12%)"}, "reaction_energy_eV": {"r²SCAN+rVV10": -4.11, "rev-vdW-DF2": -3.49, "optB88-vdW": -3.22, "spread": "0.89 eV (22%)"}, "vibrations": "calculated", "log10_prefactor_per_second_at_250_C": 13.5, "notes_on_the_results": {"doubts": ["An approximate top stands in for its transition state, so its rate is rough. By r²SCAN+rVV10 at 250 °C its H could return within a second, so its rate holds only if that H is carried off.", "On its path the molecule comes near its periodic image, so the values include that contact."]}}, "log10_rate_of_the_fastest_reaction_per_site_per_second": {"r²SCAN+rVV10": [4.2, 4.2, 4.1], "rev-vdW-DF2": [4.2, 4.2, 4.1], "optB88-vdW": [4.2, 4.2, 4.1], "spread": [0.0, 0.0, 0.0]}, "other_reactions": [{"equation": "Ru(C₆H₆)(chd) → Ru(chd)* + C₆H₆*", "doubts": ["Some of these results are doubtful; see the notes after them."], "r²SCAN+rVV10": {"reaction_energy_eV": -4.12}, "notes_on_the_results": {"doubts": ["At 250 °C its product mostly falls back.", "One of its bonds parts where no saddle was located, so its saddle is that of another stage.", "On its path the molecule comes near its periodic image, so the values include that contact."]}}], "notes_on_the_results": {"doubts": ["The bound molecule comes within 2.1 Å of its periodic image, so its energy includes that contact.", "The bound molecule has a bond far longer than in the gas (Ru–C, by 113%), so it's only loosely called whole. Its binding, and the barriers that count from it, are those of a molecule that has already opened or partly come apart."]}}}, "co_reactant_on_the_clean_surface": {"Ru(0001)": {"cell": "1.01 nm², 64 atoms before the gas, 3×3 k-points and 510 eV", "doubts": ["Some of these results are doubtful; see the notes after them."], "whole_molecule": {"shortest_distances_Å": {"its H to the face's Ru": 1.7}, "its_most_stretched_bond": "H–H, by 28%", "bader_charge_of_the_bound_molecule_e": -0.07, "binding_energy_eV": {"r²SCAN+rVV10": -0.68, "rev-vdW-DF2": -0.51, "optB88-vdW": -0.43, "spread": "0.25 eV (37%)"}, "vibrations": "calculated", "desorption": {"log10_prefactor_per_second_at_250_C": 14.7, "log10_rate_constant_per_second": {"r²SCAN+rVV10": [7.1, 8.5, 9.5], "rev-vdW-DF2": [9.1, 10.2, 10.9], "optB88-vdW": [10.1, 11.0, 11.6], "spread": [3.0, 2.5, 2.1]}}}, "fastest_reaction_by_r²SCAN+rVV10_at_250_C": {"equation": "H₂ → H* + H*", "doubts": ["Some of these results are doubtful; see the notes after them."], "sort": "scission of its H–H bond", "lengths_at_its_top_Å": {"H–H, parting": 1.17}, "bader_charge_of_the_gas's_atoms_at_its_end_e": -0.56, "barrier_eV": {"r²SCAN+rVV10": 0.02, "rev-vdW-DF2": 0.03, "optB88-vdW": 0.04, "spread": "0.02 eV"}, "top_eV": {"r²SCAN+rVV10": -0.66, "rev-vdW-DF2": -0.48, "optB88-vdW": -0.38, "spread": "0.28 eV (42%)"}, "reaction_energy_eV": {"r²SCAN+rVV10": -1.38, "rev-vdW-DF2": -1.17, "optB88-vdW": -1.04, "spread": "0.34 eV (25%)"}, "vibrations": "calculated", "notes_on_the_results": {"doubts": ["By r²SCAN+rVV10 at 250 °C its H could return within a second, so its rate holds only if that H is carried off."]}}, "log10_rate_of_the_fastest_reaction_per_site_per_second": {"r²SCAN+rVV10": [6.3, 6.2, 6.2], "rev-vdW-DF2": [6.3, 6.2, 6.2], "optB88-vdW": [6.3, 6.2, 6.2], "spread": [0.0, 0.0, 0.0]}, "notes_on_the_results": {"doubts": ["The bound molecule has a bond far longer than in the gas (H–H, by 28%), so it's only loosely called whole."]}}}, "co_reactant_on_what_the_precursor_leaves_at_250_C": {"TiO₂": {"the_fragment": "It's the product of O–H* + Ru(C₆H₆)(chd) → O–Ru(C₆H₆)(chd·H)*. The fragment is taken as given. By r²SCAN+rVV10 at 250 °C and 10 Pa it forms at 10^3.6 s⁻¹ for each site, and falls back at 10^6.5 s⁻¹. ·H₂ marks a ligand that has taken up two hydrogens. An atom that is called the face's may be the fragment's.", "cell": "1.46 nm², 144 atoms before the gas, 1×1 k-points and 540 eV", "whole_molecule": {"shortest_distances_Å": {"its H to the face's Ti": 3.41}, "bader_charge_of_the_bound_molecule_e": 0.0, "binding_energy_eV": {"r²SCAN+rVV10": -0.1, "rev-vdW-DF2": -0.09, "optB88-vdW": -0.13, "HSE06-D3(BJ)": -0.12, "spread": "0.04 eV (40%)"}, "vibrations": "calculated", "desorption": {"log10_prefactor_per_second_at_250_C": 12.9, "log10_rate_constant_per_second": {"r²SCAN+rVV10": [12.9, 12.9, 12.9], "rev-vdW-DF2": [12.9, 12.9, 12.9], "optB88-vdW": [12.5, 12.6, 12.6], "HSE06-D3(BJ)": [12.6, 12.6, 12.7], "spread": [0.4, 0.3, 0.3]}}}, "fastest_reaction_by_r²SCAN+rVV10_at_250_C": {"equation": "Ru(C₆H₆)(chd·H)* + H₂ → RuH(C₆H₆)* + chd·H₂", "sort": "transfer of its hydrogen to the fragment's chd·H", "lengths_at_its_top_Å": {"H–H, parting": 0.75, "H–C, forming": 3.64, "Ru–H, forming": 2.77}, "barrier_eV": {"r²SCAN+rVV10": 1.09, "rev-vdW-DF2": 1.11, "optB88-vdW": 1.08, "HSE06-D3(BJ)": 1.08, "spread": "0.03 eV (3%)"}, "top_eV": {"r²SCAN+rVV10": 0.99, "rev-vdW-DF2": 1.02, "optB88-vdW": 0.95, "HSE06-D3(BJ)": 0.96, "spread": "0.07 eV (7%)"}, "reaction_energy_with_the_by_product_in_the_gas_eV": {"r²SCAN+rVV10": 1.07, "rev-vdW-DF2": 1.03, "optB88-vdW": 1.1, "HSE06-D3(BJ)": 0.93, "spread": "0.17 eV (16%)"}, "desorption_barrier_of_the_by_product_eV": {"r²SCAN+rVV10": 0.62, "rev-vdW-DF2": 0.54, "optB88-vdW": 0.7, "HSE06-D3(BJ)": 0.7, "spread": "0.16 eV (26%)"}, "vibrations": "calculated", "log10_prefactor_per_second_at_250_C": 13.0}, "log10_rate_of_the_fastest_reaction_per_site_per_second": {"r²SCAN+rVV10": [-6.4, -4.0, -2.4], "rev-vdW-DF2": [-6.7, -4.3, -2.6], "optB88-vdW": [-6.0, -3.7, -2.1], "HSE06-D3(BJ)": [-6.0, -3.7, -2.1], "spread": [0.7, 0.6, 0.5]}, "other_reactions": [{"equation": "Ru(C₆H₆)(chd·H)* + H₂ → RuH(C₆H₆)(chd·H)* + H*, with that H on an atom that held the fragment, and then RuC₁₂H₁₆ leaves to the gas", "doubts": ["Some of these results are doubtful; see the notes after them."], "r²SCAN+rVV10": {"top_eV": 1.1, "reaction_energy_with_the_by_product_in_the_gas_eV": 1.22}, "notes_on_the_results": {"doubts": ["Its by-product was taken away and the rest relaxed. A short scan of any bond that held it met nothing harder than the reaction itself, but no saddle was searched for, so the rate is an upper limit."]}}]}}, "comparison": {"about": "These are calculated steps on ideal slabs, and no forecast of whether or where a film grows, even where the methods agree. A rule that we built on such steps called 22 of 50 published cases of selective deposition rightly (44%), where always saying “no selectivity” gets 25. What follows comes from the same states as the rates above. The precursor's uptake is how often an empty site gains it for at least a second. Where the bound molecule stays that long, every collision is assumed to count, less any that a calculated saddle before that state turns back. Otherwise it's the collisions times the chance of its likeliest reaction that leaves its central atom there. It has a range where a product can fall back or carry that atom off, or where the whole molecule, if it ignored its neighbours, would fill most sites but leaves within a second, as the further step that uses that state up takes a second or no time. Where r²SCAN+rVV10 has a by-product leave within that second, its calculated exit is the further step, and gives no range.", "log10_of_the_precursor's_uptake_on_Ru(0001)_over_that_on_TiO₂": {"r²SCAN+rVV10": ["0.0 to 3.8", "0.5 to 6.8", "1.3 to 8.9"], "rev-vdW-DF2": ["0.6 to 6.3", "1.6 to 8.8", "2.3 to 10.6"], "optB88-vdW": ["0.0 to 1.6", "0.0 to 5.1", "0.2 to 7.4"], "spread": [4.7, 3.7, 3.2]}, "at_250_C": "By r²SCAN+rVV10, on Ru(0001) the precursor binds by 4.0 eV and stays, and is assumed to be taken up at every collision, which is an upper limit, as any barrier on its way in is left out. On Ru(0001) its bound state already has a bond far longer than in the gas, and so is partly reacted. On TiO₂ the precursor is taken up by reacting (O–H* + Ru(C₆H₆)(chd) → O–Ru(C₆H₆)(chd·H)*), at about 10^-3 s⁻¹, or at about 10^4 s⁻¹ if that product, which can fall back, is used up at once. On TiO₂ that reaction may have an easier way than the one that is given, so the rate may be too low. Its calculated uptake is left undecided between the two by r²SCAN+rVV10 and optB88-vdW, but at least tenfold faster on Ru(0001) by rev-vdW-DF2."}}